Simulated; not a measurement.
{"formula": "Pd2Au7", "space_group": "P-31m", "property": "Bader charges", "method": {"name": "r²SCAN, with Bader's analysis of the density", "program": "our DFT code", "known_error": "In our tests on over 100 crystals, our DFT code's and VASP's mean charges of an element differed by 0.01 e in the median, and by about 0.3 e at most, in perchlorates, where our DFT code's match a calculation with all the electrons."}, "notes": ["Sites are numbered by element in the order of the structure's list, and are given only where an element's atoms differ by 0.05 e or more.", "A Bader charge is not an oxidation state: in a salt it's usually smaller, and in an alloy it also counts how the atoms share the space.", "Our own script averages the atoms' charges, and gives any maximum of the density on a bond between two like atoms of a non-metal or metalloid to those atoms.", "Electrons between the atoms, as in an electride, count as an atom's unless the density has a maximum there.", "The values leave out spin–orbit coupling."], "structure": {"cell": {"a": 5.002, "c": 7.023}, "sites": [["Pd", "2c", "1/3", "2/3", 0], ["Au", "1a", 0, 0, 0], ["Au", "6k", 0.3357, 0, 0.329]], "relaxed_in": "r²SCAN", "starting_structure": "a calculated one from the Alexandria database"}, "values": {"mean_charges_e": {"Pd": 0.06, "Au": -0.02}, "charges_of_unlike_sites_e": {"Au1": -0.06, "Au2": -0.01}, "mean_basin_volumes_Å3": {"Pd": 15.5, "Au": 17.3}}, "ground_state": {"method": "r²SCAN", "program": "our DFT code", "energy_above_hull_meV_per_atom": 21, "magnetic_order": "none"}, "run_times": {"this_property": ["Our DFT code, r²SCAN single point with Bader charges (9 atoms, 700 k-points): 27 s on 4 vCPUs (AMD EPYC)."]}}